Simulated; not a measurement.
{"series": "Core levels after a step on amorphous SiO₂ with 4.1 OH per nm²: first MEt₃ binds at O–H and loses Et as C₂H₆; and in this step the grafted group loses Et as C₂H₆ to another O–H", "what_changes": "the central atom M", "about": "These values are gathered from the members' own records, and the series may have further members that aren't given here. A pair of members is compared in the methods that have both. The methods disagree on it if two put it in opposite orders, each by more than any stated margin, and it's otherwise too close to tell if one is within that margin. Signs are counted likewise. A percentage is null where the mean size is within the margin. Agreement between methods doesn't show that they're right.", "quantities": [{"quantity": "C 1s binding energy from the clean face's vacuum level, in eV", "methods_and_checks": ["Plane-wave PAW DFT in VASP 6.6.1, as the difference of total energies with and without a core hole, corrected on a surface for the hole's periodic images. Each functional takes the same structure, which r²SCAN+rVV10 in our DFT code relaxed, mostly from a learned potential's proposal. Each element's binding energies are tied to one measured line, so the functionals' agreement on their size shows little, and it's their changes between members that test them. The runs have a frozen core, and on our test molecules r²SCAN's 2p shifts of Al, Si, P and S were on average 6 to 7% larger than all-electron PySCF's, by up to 0.6 eV, and some metals' were off by as large a share or more. A small shift whose initial- and final-state parts nearly cancel can be off by a larger one. A member with unlike atoms of an element gives the sort that its note names. Unless the quantity names an element, that atom can be of another element from one member to the next, as the one that binds comes first. Outside metals each face has its own zero, its vacuum level, so a change of binding energy between faces includes that of their potentials, and spectra wouldn't show it as it stands. Members can differ in their site and coverage, and their own records have the known errors."], "members": [{"member": "Al", "note": "1s of C in C2H5Al, bonded to 2 H, C and Al; its sort is unchecked against measurements", "r²SCAN": 290.07, "HSE06": 290.15, "PBEsol": 290.2}, {"member": "Ga", "note": "1s of C in C2H5Ga, bonded to 2 H, C and Ga; its sort is unchecked against measurements", "r²SCAN": 290.5, "HSE06": 290.54, "PBEsol": 290.59}], "agreement": {"margin": 0.1, "all methods": {"on_each_member's_sign": {"agree": 2, "disagree": 0}, "on_each_pair's_order": {"agree": 1, "disagree": 0}}, "HSE06 against r²SCAN": {"on_each_member's_sign": {"agree": 2, "disagree": 0}, "on_each_pair's_order": {"agree": 1, "disagree": 0}, "mean_difference": 0.06, "mean_absolute_difference_as_percent_of_the_mean_size": 0.0, "mean_absolute_difference_in_changes_between_members_as_percent_of_their_mean_size": 9.3}, "PBEsol against r²SCAN": {"on_each_member's_sign": {"agree": 2, "disagree": 0}, "on_each_pair's_order": {"agree": 1, "disagree": 0}, "mean_difference": 0.11, "mean_absolute_difference_as_percent_of_the_mean_size": 0.0, "mean_absolute_difference_in_changes_between_members_as_percent_of_their_mean_size": 9.3}}}, {"quantity": "shift from the substrate's own line, of a surface atom that the species has changed, in eV", "methods_and_checks": ["Plane-wave PAW DFT in VASP 6.6.1, as the difference of total energies with and without a core hole, corrected on a surface for the hole's periodic images. Each functional takes the same structure, which r²SCAN+rVV10 in our DFT code relaxed, mostly from a learned potential's proposal. Each element's binding energies are tied to one measured line, so the functionals' agreement on their size shows little, and it's their changes between members that test them. The runs have a frozen core, and on our test molecules r²SCAN's 2p shifts of Al, Si, P and S were on average 6 to 7% larger than all-electron PySCF's, by up to 0.6 eV, and some metals' were off by as large a share or more. A small shift whose initial- and final-state parts nearly cancel can be off by a larger one. A member with unlike atoms of an element gives the sort that its note names. Unless the quantity names an element, that atom can be of another element from one member to the next, as the one that binds comes first. Outside metals each face has its own zero, its vacuum level, so a change of binding energy between faces includes that of their potentials, and spectra wouldn't show it as it stands. Members can differ in their site and coverage, and their own records have the known errors."], "members": [{"member": "Al", "note": "1s of surface O bonded to Si, and to Al of the species; its sort is unchecked against measurements", "r²SCAN": -0.56, "HSE06": -0.55, "PBEsol": -0.49}, {"member": "Ga", "note": "1s of surface O bonded to Si, and to Ga of the species; its sort is unchecked against measurements", "r²SCAN": -0.93, "HSE06": -0.89, "PBEsol": -0.81}], "agreement": {"margin": 0.1, "all methods": {"on_each_member's_sign": {"agree": 2, "disagree": 0}, "on_each_pair's_order": {"agree": 1, "disagree": 0}}, "HSE06 against r²SCAN": {"on_each_member's_sign": {"agree": 2, "disagree": 0}, "on_each_pair's_order": {"agree": 1, "disagree": 0}, "mean_difference": 0.025, "mean_absolute_difference_as_percent_of_the_mean_size": 3.4, "mean_absolute_difference_in_changes_between_members_as_percent_of_their_mean_size": 8.1}, "PBEsol against r²SCAN": {"on_each_member's_sign": {"agree": 2, "disagree": 0}, "on_each_pair's_order": {"agree": 1, "disagree": 0}, "mean_difference": 0.095, "mean_absolute_difference_as_percent_of_the_mean_size": 12.8, "mean_absolute_difference_in_changes_between_members_as_percent_of_their_mean_size": 13.5}}}]}